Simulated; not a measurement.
{"material": "amorphous Hf₀.₆Si₀.₄O₂ on InP", "family": "amorphous insulators on silicon, germanium and other cubic channels", "design": {"channel": "InP", "host": "Hf", "guest": "Si", "share": 0.4, "nitrogen": 0}, "what": "one cell of amorphous Hf₀.₆Si₀.₄O₂", "formula": "Hf21O70Si14", "method": "Quenched from the melt with the learned potential PET-MAD, which also gave the vibrations, and relaxed with its cell in r²SCAN (our DFT code). The gap with vibrations is from one snapshot, so its difference from the gap at rest is noisy. A gap is at Γ. It passes over one filled level for every 20 anions, and up to as many empty ones that are spread over fewer than ten atoms. The optical permittivity is from r²SCAN in VASP.", "check_against_measurements": {"summary": "This method failed its check, against internal photoemission from one group on 12 channels and photoemission from seven groups on silicon. Between channels, a change in the insulator's conduction edge over the channel's valence edge was 0.68 eV off (root mean square), where 0.5 was allowed and predicting no change gives 0.70. A change of insulator was 0.69 eV off for electrons, against 0.64, and 0.87 for holes, against 0.92. Without silica, both were about twice as far off as predicting no change. Against internal photoemission, the conduction edges of insulators other than silica lay 0.5 eV too low on silicon, on average, and 0.5 eV too high on germanium. Barriers for holes were 0.7 eV too high on average, and Al₂O₃'s and HfO₂'s on silicon 0.9 to 2.3 eV too high. Nine of the alloy channels weren't compared, SiGe among them. The channel's gap, which the barrier for electrons subtracts, is unchecked, as are the density, the permittivity and the bonds.", "properties": {}}, "caveats": ["By our own rule, a cell is partly crystallised if its cations' strongest Bragg peak is over half a perfect crystal's. Glassy ones have 0.15 to 0.4 of it, and some lie between.", "The hybrid's gaps of these glasses can miss those of real films by about 2 eV either way. Silica's is 9.9 eV against a measured 8.9 (Afanas'ev and Stesmans, 2000)."], "quench_ps": 13.8, "partly_crystallised": false, "density_g_cm3": 5.402, "optical_permittivity_zz": 2.932, "gap_ev": {"r2scan": 5.252, "hse06": 6.335, "dielectric_dependent_pbe0": 7.976, "dielectric_dependent_pbe0_with_vibrations": 7.633}, "cations": {"Hf": {"anions_around": 5.524, "median_bond_angstrom": 2.082}, "Si": {"anions_around": 4.0, "median_bond_angstrom": 1.626}}, "largest_force_left_ev_angstrom": 0.062, "structure_from_learned_potential": {"lattice_angstrom": [[11.731, 0.0, 0.0], [0.0, 11.731, 0.0], [0.0, 0.0, 11.731]], "sites_fractional": [["O", 0.1483, 0.4706, 0.559], ["O", 0.8425, 0.0785, 0.0049], ["O", 0.688, 0.2833, 0.8923], ["O", 0.2872, 0.9006, 0.9766], ["O", 0.1181, 0.6584, 0.3771], ["O", 0.5123, 0.3293, 0.489], ["Hf", 0.3743, 0.2646, 0.7466], ["Hf", 0.6524, 0.6639, 0.8136], ["Si", 0.561, 0.4494, 0.4537], ["Hf", 0.7864, 0.4471, 0.9302], ["Hf", 0.5192, 0.0277, 0.683], ["Hf", 0.2752, 0.9669, 0.5548], ["Hf", 0.791, 0.093, 0.1601], ["O", 0.3007, 0.6534, 0.521], ["O", 0.8862, 0.2199, 0.2092], ["O", 0.0001, 0.6892, 0.7688], ["Hf", 0.0447, 0.9629, 0.6668], ["O", 0.2612, 0.8495, 0.4072], ["O", 0.0516, 0.3141, 0.4266], ["Si", 0.9153, 0.3506, 0.1777], ["O", 0.2905, 0.0694, 0.4204], ["O", 0.8817, 0.3747, 0.0453], ["Si", 0.4464, 0.4565, 0.2244], ["Hf", 0.1378, 0.1672, 0.4207], ["O", 0.8915, 0.4117, 0.7953], ["O", 0.5481, 0.2153, 0.704], ["O", 0.6857, 0.6189, 0.175], ["O", 0.6814, 0.4908, 0.7869], ["O", 0.4746, 0.5457, 0.4987], ["O", 0.5862, 0.7833, 0.4498], ["Si", 0.9185, 0.7137, 0.6604], ["Hf", 0.2025, 0.3454, 0.1947], ["O", 0.0881, 0.9792, 0.0607], ["Si", 0.9273, 0.9577, 0.3564], ["O", 0.4461, 0.2772, 0.8979], ["O", 0.0994, 0.9655, 0.8176], ["O", 0.1886, 0.2019, 0.2617], ["O", 0.8188, 0.956, 0.4437], ["Hf", 0.4214, 0.1832, 0.4564], ["O", 0.2181, 0.2917, 0.8038], ["O", 0.432, 0.912, 0.2564], ["O", 0.2028, 0.3094, 0.032], ["O", 0.4307, 0.0075, 0.8284], ["Si", 0.1836, 0.232, 0.9211], ["O", 0.6954, 0.8221, 0.8332], ["O", 0.3699, 0.1165, 0.6326], ["O", 0.1389, 0.0793, 0.586], ["Hf", 0.5086, 0.0572, 0.2001], ["O", 0.5352, 0.6799, 0.6982], ["O", 0.6562, 0.0067, 0.2758], ["Hf", 0.6523, 0.9407, 0.4434], ["O", 0.1004, 0.7619, 0.0111], ["O", 0.6304, 0.1635, 0.1132], ["Si", 0.5931, 0.5783, 0.08], ["O", 0.4557, 0.1774, 0.295], ["O", 0.0439, 0.3946, 0.1984], ["O", 0.2549, 0.1144, 0.9265], ["O", 0.7698, 0.2709, 0.6868], ["O", 0.3315, 0.6995, 0.2992], ["O", 0.4344, 0.0602, 0.0474], ["Hf", 0.3116, 0.4517, 0.527], ["O", 0.4473, 0.3482, 0.1395], ["O", 0.826, 0.4244, 0.2554], ["O", 0.8963, 0.8534, 0.6607], ["O", 0.9783, 0.6842, 0.5428], ["O", 0.6729, 0.0796, 0.7926], ["Hf", 0.9416, 0.2484, 0.7643], ["Si", 0.3211, 0.8382, 0.2732], ["Hf", 0.5541, 0.2877, 0.0209], ["Si", 0.3539, 0.0184, 0.9431], ["O", 0.3245, 0.4474, 0.2899], ["O", 0.2215, 0.8536, 0.1825], ["Hf", 0.7509, 0.5518, 0.3142], ["Si", 0.2427, 0.7053, 0.4087], ["O", 0.0442, 0.2003, 0.9026], ["Hf", 0.785, 0.4609, 0.6498], ["O", 0.5433, 0.0636, 0.4998], ["Hf", 0.9592, 0.7287, 0.9237], ["O", 0.0142, 0.0577, 0.3909], ["O", 0.9948, 0.8382, 0.3758], ["O", 0.036, 0.287, 0.6418], ["Hf", 0.4702, 0.7231, 0.5556], ["O", 0.4222, 0.8858, 0.6076], ["O", 0.8837, 0.6446, 0.3474], ["Hf", 0.7758, 0.943, 0.7596], ["O", 0.6363, 0.4478, 0.0371], ["O", 0.9201, 0.4516, 0.5541], ["O", 0.8303, 0.6136, 0.9396], ["O", 0.9091, 0.0749, 0.7529], ["O", 0.5619, 0.4619, 0.3124], ["O", 0.3728, 0.4117, 0.6729], ["Si", 0.9907, 0.7063, 0.4084], ["O", 0.6642, 0.9361, 0.6269], ["O", 0.2822, 0.2897, 0.4808], ["O", 0.5817, 0.6503, 0.9656], ["Si", 0.1749, 0.8724, 0.0539], ["Si", 0.0414, 0.3863, 0.5417], ["Hf", 0.991, 0.028, 0.9368], ["O", 0.4703, 0.5662, 0.1433], ["O", 0.8988, 0.8805, 0.8991], ["O", 0.1587, 0.8583, 0.6079], ["O", 0.6931, 0.4831, 0.4857], ["O", 0.8828, 0.9687, 0.2276], ["O", 0.8005, 0.639, 0.6764], ["Si", 0.6694, 0.2179, 0.7704]]}, "structure_after_r2scan": {"lattice_angstrom": [[11.764, -0.395, -0.106], [-0.395, 11.704, -0.115], [-0.106, -0.115, 11.761]], "sites_fractional": [["O", 0.1556, 0.4647, 0.5625], ["O", 0.8446, 0.0718, 0.9984], ["O", 0.6875, 0.2777, 0.8985], ["O", 0.2912, 0.917, 0.9889], ["O", 0.1114, 0.6544, 0.3822], ["O", 0.5154, 0.3296, 0.495], ["Hf", 0.3794, 0.2637, 0.7416], ["Hf", 0.6529, 0.6567, 0.814], ["Si", 0.564, 0.452, 0.4591], ["Hf", 0.7825, 0.4465, 0.9325], ["Hf", 0.5147, 0.026, 0.6819], ["Hf", 0.2683, 0.9663, 0.5507], ["Hf", 0.796, 0.0877, 0.1539], ["O", 0.3044, 0.6476, 0.5113], ["O", 0.8989, 0.2174, 0.1981], ["O", 0.9983, 0.6989, 0.7646], ["Hf", 0.0387, 0.9811, 0.6611], ["O", 0.2662, 0.8428, 0.4073], ["O", 0.0482, 0.3017, 0.4379], ["Si", 0.9178, 0.3528, 0.1755], ["O", 0.2873, 0.0648, 0.4134], ["O", 0.8834, 0.3828, 0.0454], ["Si", 0.4515, 0.4481, 0.2256], ["Hf", 0.1407, 0.1667, 0.414], ["O", 0.8913, 0.4176, 0.8018], ["O", 0.5493, 0.2133, 0.7058], ["O", 0.6932, 0.61, 0.1737], ["O", 0.6803, 0.483, 0.7847], ["O", 0.48, 0.5468, 0.4997], ["O", 0.5728, 0.7898, 0.4473], ["Si", 0.9144, 0.7222, 0.6585], ["Hf", 0.2007, 0.3538, 0.1921], ["O", 0.086, 0.978, 0.0603], ["Si", 0.9233, 0.9487, 0.3517], ["O", 0.4468, 0.2836, 0.894], ["O", 0.1004, 0.9855, 0.8105], ["O", 0.1839, 0.2086, 0.2549], ["O", 0.8184, 0.9402, 0.4411], ["Hf", 0.4247, 0.1784, 0.4563], ["O", 0.226, 0.2814, 0.8005], ["O", 0.429, 0.9106, 0.2462], ["O", 0.2085, 0.3315, 0.0276], ["O", 0.4159, 0.0277, 0.8268], ["Si", 0.188, 0.2415, 0.9234], ["O", 0.6935, 0.8194, 0.8367], ["O", 0.371, 0.1133, 0.6252], ["O", 0.1449, 0.0885, 0.58], ["Hf", 0.5173, 0.0566, 0.2004], ["O", 0.5361, 0.6793, 0.6983], ["O", 0.6576, 0.0094, 0.2812], ["Hf", 0.6519, 0.9435, 0.4459], ["O", 0.1054, 0.7631, 0.0048], ["O", 0.6431, 0.1607, 0.1171], ["Si", 0.5962, 0.5689, 0.0785], ["O", 0.4691, 0.1716, 0.2988], ["O", 0.0467, 0.4044, 0.2025], ["O", 0.2489, 0.125, 0.9493], ["O", 0.7711, 0.2666, 0.693], ["O", 0.3168, 0.6959, 0.2865], ["O", 0.4465, 0.0925, 0.0416], ["Hf", 0.3157, 0.4475, 0.5272], ["O", 0.4518, 0.336, 0.1448], ["O", 0.8243, 0.4103, 0.2561], ["O", 0.8888, 0.8588, 0.6614], ["O", 0.968, 0.6922, 0.5401], ["O", 0.6668, 0.0758, 0.7946], ["Hf", 0.9386, 0.2549, 0.7765], ["Si", 0.3155, 0.8362, 0.2699], ["Hf", 0.5476, 0.271, 0.0234], ["Si", 0.3514, 0.0385, 0.9469], ["O", 0.3311, 0.444, 0.2916], ["O", 0.2117, 0.8588, 0.1872], ["Hf", 0.7507, 0.5368, 0.3105], ["Si", 0.2414, 0.6984, 0.4033], ["O", 0.0467, 0.2096, 0.9094], ["Hf", 0.7894, 0.4602, 0.6533], ["O", 0.5433, 0.063, 0.5035], ["Hf", 0.9598, 0.7315, 0.92], ["O", 0.0113, 0.053, 0.3908], ["O", 0.9942, 0.8345, 0.3642], ["O", 0.034, 0.2888, 0.6558], ["Hf", 0.4678, 0.7253, 0.5596], ["O", 0.4113, 0.8834, 0.6115], ["O", 0.8838, 0.6351, 0.3429], ["Hf", 0.7716, 0.9436, 0.7625], ["O", 0.6337, 0.4393, 0.0364], ["O", 0.9252, 0.4462, 0.5617], ["O", 0.8243, 0.6171, 0.935], ["O", 0.9066, 0.0787, 0.7547], ["O", 0.565, 0.4588, 0.3172], ["O", 0.3785, 0.4124, 0.6722], ["Si", 0.9884, 0.7058, 0.4067], ["O", 0.659, 0.9359, 0.6282], ["O", 0.2871, 0.2848, 0.4763], ["O", 0.5835, 0.6396, 0.9651], ["Si", 0.1744, 0.8786, 0.0563], ["Si", 0.0419, 0.3803, 0.5502], ["Hf", 0.9963, 0.0316, 0.9359], ["O", 0.4755, 0.5566, 0.1443], ["O", 0.904, 0.8797, 0.895], ["O", 0.1394, 0.8683, 0.6028], ["O", 0.6986, 0.4842, 0.4884], ["O", 0.8762, 0.9622, 0.2241], ["O", 0.7979, 0.6388, 0.6775], ["Si", 0.6694, 0.2144, 0.7746]]}, "run_times": ["r²SCAN and HSE06 on the channel's crystal in our DFT code (8 atoms): 28 s on 16 vCPUs (AMD EPYC).", "melt, quench and vibrations of the glass with PET-MAD, 6 runs (105 atoms): 1,187 to 1,259 s each on 4 vCPUs (Intel Xeon).", "r²SCAN relaxation of the glass in our DFT code, 6 runs (105 atoms): 178 to 429 s each on 16 vCPUs (AMD EPYC, Intel Xeon).", "levels of the glass in our DFT code, once with HSE06 and twice with dielectric-dependent PBE0, 6 runs (105 atoms): 356 to 573 s each on 16 vCPUs (AMD EPYC, Intel Xeon).", "melt and quench of the insulator on the channel with PET-MAD, 10 runs (250 atoms): 572 to 1,605 s each on 16 vCPUs (AMD EPYC, Intel Xeon).", "r²SCAN relaxation of the stack in our DFT code, 10 runs (250 atoms): 247 to 760 s each on 16 vCPUs (AMD EPYC, Intel Xeon)."]}